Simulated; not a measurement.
{"formula": "Ti3Rh4Sn", "space_group": "Pmma", "property": "electric field gradients and quadrupole couplings", "method": {"name": "r²SCAN", "program": "dft", "known_error": "In our tests on 74 crystals, none a known magnet or with a U, 83 quadrupole couplings lay typically 10% from the measured ones, but small ones can be far off, and in four salts with nearly degenerate d orbitals Fe's Mössbauer splittings were mostly 1.6 to 3 times too large."}, "notes": ["The gradients are for atoms at rest. Vzz is the tensor's principal value of largest size. A coupling is the size of eQVzz/h, for the isotope's tabulated quadrupole moment Q (Stone, IAEA, INDC(NDS)-0833, 2021). A site's number counts its element's sites in the structure's order.", "Spin–orbit coupling is left out, which can move the gradients at and beside Sn. In our tests it moved some heavy elements' by next to nothing, and Bi's in Bi₂Se₃ by over half.", "The gradients are those of the magnetic state, whose order, uneven filling of the orbitals or slight distortion can give a site a gradient or an asymmetry that the structure's symmetry forbids. Where it makes a site's atoms differ, the largest is given. An NQR line leaves out the hyperfine field of that order, which would split it."], "caution": "Some of these results are doubtful; see the notes after them.", "structure": {"cell": {"a": 8.998, "b": 5.863, "c": 4.617}, "sites": [["Ti", "2a", 0, 0, 0], ["Ti", "2e", 0.25, 0, 0.446], ["Ti", "2f", 0.25, 0.5, 0.4398], ["Rh", "4h", 0, 0.2401, 0.5], ["Rh", "4k", 0.25, 0.2437, 0.9166], ["Sn", "2b", 0, 0.5, 0]], "relaxed_in": "r²SCAN", "starting_structure": "a calculated one from the Alexandria database"}, "values": {"sites": {"Ti1": {"Vzz_1e21_V_per_m2": 2.58, "asymmetry": 0.83, "Vzz_axis": "along b (towards a neighbouring Sn)", "isotope": "49Ti", "quadrupole_coupling_size_MHz": 15.4, "highest_NQR_line_MHz": 3.05}, "Ti2": {"Vzz_1e21_V_per_m2": 0.21, "asymmetry": 0.25, "Vzz_axis": "along b", "isotope": "49Ti", "quadrupole_coupling_size_MHz": 1.25, "highest_NQR_line_MHz": 0.266}, "Ti3": {"Vzz_1e21_V_per_m2": -2.44, "asymmetry": 0.05, "Vzz_axis": "along b (towards a neighbouring Ti)", "isotope": "49Ti", "quadrupole_coupling_size_MHz": 14.6, "highest_NQR_line_MHz": 3.12}, "Rh1": {"Vzz_1e21_V_per_m2": 4.26, "asymmetry": 0.31}, "Rh2": {"Vzz_1e21_V_per_m2": 2.85, "asymmetry": 0.03}, "Sn": {"Vzz_1e21_V_per_m2": -1.95, "asymmetry": 0.82}}}, "ground_state": {"method": "r²SCAN", "program": "dft", "energy_above_hull_meV_per_atom": 45, "magnetic_order": "antiferromagnetic", "kind_of_order_is_decided_in_this_method": false}, "notes_on_the_results": {"notes": ["At Rh1, Rh2 and Sn, a coarser mesh of k-points may change the gradient by up to a quarter, or by 0.04 × 10²¹ V/m² where it is small.", "Where the asymmetry is near 1, Vzz's sign and axis say little.", "The remaining notes are on the crystal's structure and ground state.", "The magnetic order is undecided, since the lowest states are too close to rank with confidence. Only some starts reach its moments, and DFT often gives such a metal moments that the real one lacks, so this one's may not be real."]}, "run_times": {"this_property": ["r²SCAN single point with electric field gradients, 2 runs (32 atoms, spin-polarised): 2.0 min (120 k-points) and 3.3 min (192 k-points) on 16 vCPUs (Intel Xeon)."]}}